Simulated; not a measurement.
{"formula": "Hf4C2SbS", "space_group": "P-6m2", "property": "optical response and colour of a metal", "method": {"name": "r²SCAN", "program": "dft", "known_error": "In our tests on 21 metals, its reflectance near 633 nm missed the measured one by 4 percentage points in the median, but by 19 to 28 in copper, TiN and AuAl₂, and in an earlier test by 38 in VN."}, "notes": ["The spectrum is that of independent particles, without local fields or spin–orbit coupling. The free electrons' damping isn't calculated, but taken as 0.1 eV. The transitions between bands are smeared by 0.1 eV, and their lifetimes, which would smooth peaks and dips, are left out.", "A reflectance is a flat surface's at normal incidence, and the colour is that of its mirror reflection in daylight. They and ε are means over polarisations. The film is free-standing and has that mean ε, and the sunlight is AM1.5G. The sphere is far smaller than the wavelength, and a value for a range is a mean over photon energy.", "The lowest plasmon is taken as the first energy at which ε₁ rises through zero with an ε₂ under 2, or under 5 if that zero is sharp. The strongest peak of energy loss can lie far higher. Over 8 eV ε₁ often grazes zero, so the plasmon can be many eV wide, and another zero could have counted. Its energy hasn't been tested against measurement."], "values": {"unscreened_plasma_energy_of_free_electrons_eV": 3.93, "least_unscreened_plasma_energy_over_polarisations_eV": 2.19, "polarisation_of_plasmon_and_onset": "across c", "lowest_plasmon_eV": 20.13, "interband_onset_eV": null, "reflectance_percent": {"450 nm": 44, "550 nm": 50, "633 nm": 57, "650 nm": 58}, "permittivity_at_633_nm": {"ε1": -4.7, "ε2": 16}, "interband_ε2": {"0.5 eV": 43, "0.75 eV": 40, "1 eV": 34, "1.25 eV": 29, "1.5 eV": 27, "2 eV": 15, "3 eV": 11, "5 eV": 9.6}, "plasmonic_quality_−ε1/ε2_at_633_nm": 0.29, "colour_CIELAB": {"L*": 77, "a*": 3, "b*": 8, "C*": 8}, "sunlight_absorbed_by_an_opaque_piece_percent": 44, "daylight_through_a_10_nm_film_percent": 34, "width_of_hyperbolic_range_eV": 0.0, "absorption_of_a_small_sphere_in_water_um2_per_um3": {"400 to 700 nm": 19, "700 to 1350 nm": 4.9}, "mean_interband_ε2_from_800_to_2500_nm": 34}, "structure": {"cell": {"a": 3.398, "c": 12.864}, "sites": [["Hf", "2g", 0, 0, 0.3598], ["Hf", "2h", "1/3", "2/3", 0.1735], ["C", "2i", "2/3", "1/3", 0.2676], ["Sb", "1a", 0, 0, 0], ["S", "1d", "1/3", "2/3", 0.5]], "relaxed_in": "r²SCAN", "starting_structure": "a calculated one from the Open Quantum Materials Database"}, "ground_state": {"method": "r²SCAN", "program": "dft", "energy_above_hull_meV_per_atom": 20, "magnetic_order": "none"}, "notes_on_the_results": {"notes": ["The free electrons' plasma energy is 3.93 eV (4.6 across c and 2.2 along c). The plasmon is given for light polarised across c, where the crystal conducts best. That polarisation's ε₁ first rises through zero at 3.14 eV, but with an ε₂ of 8.7 that is too damped to count as a plasmon. The lowest zero that is sharp, or has little loss, is the plasmon at 20.13 eV.", "Up to 8 eV, the mean ε₂ of the transitions between bands has a local peak of 10 at 5.5 eV. For light polarised across c, the ε₂ of the transitions between bands is already over 1 at 0.3 eV, the lowest energy that is looked at, so no onset is given. A clear window, in which it stays under 1 just above the plasmon, is looked for only where the plasmon lies under 5 eV.", "At 633 nm, by axis, ε is −9.5 + 17i across c and 4.8 + 14i along c. Depending on the polarisation, it reflects 64% across c and 44% along c, a contrast of 21 points by the unrounded values.", "Between 0.5 and 5 eV, a small sphere of it in water absorbs with its most prominent peak at 4.48 eV, where its cross-section for each volume is 40 μm² per μm³ and ε is 1.4 + 9.0i for the polarisation that absorbs most. The sphere's plasmon needs ε₁ near −3.5 and a small ε₂.", "From 0.3 eV, the lowest energy that is looked at, to 3.13 eV, ε₁ is negative for one polarisation and positive for another, and that is the widest of several such stretches. But to count as hyperbolic it has to be larger in size than ε₂ in both, and no such range is 0.05 eV wide. Within that stretch it comes nearest at 2.14 eV, where ε is −6.5 + 13i across c and 6.3 + 12i along c."]}, "run_times": {"this_property": ["r²SCAN single point with independent-particle optics (8 atoms, 676 k-points, 127 bands, k·p interpolation between the k-points): 67 s on 4 vCPUs (AMD EPYC)."]}}